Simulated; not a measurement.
{"formula": "Sc2NiAl4Si2", "space_group": "I4/mmm", "property": "Bader charges", "method": {"name": "r²SCAN, with Bader's analysis of the density", "program": "our DFT code", "known_error": "In our tests on over 100 crystals, our DFT code's and VASP's mean charges of an element differed by 0.01 e in the median, and by about 0.3 e at most, in perchlorates, where our DFT code's match a calculation with all the electrons."}, "notes": ["A Bader charge is not an oxidation state: in a salt it's usually smaller, and in an alloy it also counts how the atoms share the space.", "Our own script averages the atoms' charges, and gives any maximum of the density on a bond between two like atoms of a non-metal or metalloid to those atoms.", "Electrons between the atoms, as in an electride, count as an atom's unless the density has a maximum there."], "structure": {"cell": {"a": 3.987, "c": 18.611}, "sites": [["Sc", "4e", 0, 0, 0.1884], ["Ni", "2a", 0, 0, 0], ["Al", "8g", 0, 0.5, 0.0711], ["Si", "4e", 0, 0, 0.334]], "relaxed_in": "r²SCAN", "starting_structure": "a calculated one, made by putting other elements into a structure from the Materials Project or the Crystallography Open Database and relaxing it with the learned potential PET-OMat"}, "values": {"mean_charges_e": {"Sc": 1.45, "Ni": -4.3, "Al": 1.6, "Si": -2.51}, "mean_basin_volumes_Å3": {"Sc": 12.0, "Ni": 30.5, "Al": 8.1, "Si": 30.6}}, "ground_state": {"method": "r²SCAN", "program": "our DFT code", "energy_above_hull_meV_per_atom": 7, "magnetic_order": "none"}, "run_times": {"this_property": ["Our DFT code, r²SCAN single point with Bader charges (9 atoms, 675 k-points): 25 s on 4 vCPUs (AMD EPYC)."]}}